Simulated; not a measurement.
{"material": "monolayer arsenene on TiN(110)", "family": "contacts to monolayer semiconductors", "design": {"channel": "arsenene", "contact": "TiN", "face": "(110)"}, "system": "monolayer arsenene on TiN(110)", "channel": "arsenene", "contact": "TiN", "contact_structure": "rock salt", "contact_face": "(110)", "method": "One unstrained sheet on a slab of the contact, relaxed in r²SCAN+rVV10 by our DFT code, with 0.1 eV of Gaussian smearing, from a structure that the learned potential PET-MAD had chosen and relaxed. The free sheet's HSE06 band edges, with spin–orbit shifts from r²SCAN in VASP, are placed by the electrostatic potential at the sheet's innermost atoms. The values are the cells' weighted mean.", "check_against_measurements": {"summary": "Against published spectra of 18 monolayers on clean conductors (such as those of Bruix et al.), hole barriers were 0.20 eV off (root mean square, and 0.64 at worst), and the change from one channel to another 0.13 eV off, while three monolayer transistors' electron barriers (Xing et al. and Liu et al.) were 0.16 to 0.63 eV under the calculated ones. The change from one contact to another is much less sure: in those spectra it was 0.23 eV off, no better than predicting no change (0.20), and in devices, mostly of thicker flakes that were calculated as one sheet, it was 0.34 eV off against 0.42, a gain that rests on one laboratory's series, with only 5 of 14 large calculated changes measured at half their size or more. One more measured contact gave no result, as its relaxation didn't settle. A later comparison, with one spectrum each of MoSSe, WSSe, PtTe₂, phosphorene, arsenene and PbI₂ (such as that of Sakano et al.), was worse: their hole barriers were 0.38 eV off (0.73 for phosphorene), and a change of channel 0.41 eV, against 0.73 for predicting none. Beyond those, only the dichalcogenides of Mo and W, PtSe₂, InSe and GaSe were compared. The other properties, the metallic compounds and most of the other contacts weren't.", "properties": {"electron barrier": {"bar": "missed, with an error of 0.23 eV in a change of contact in spectra, against 0.20 for predicting no change, though it met the bar in devices and, over all the spectra, for a change of channel", "least_change_taken_as_resolved": "0.45 eV"}, "hole barrier": {"bar": "missed, with an error of 0.23 eV in a change of contact in spectra, against 0.20 for predicting no change, though it met the bar in devices and, over all the spectra, for a change of channel", "least_change_taken_as_resolved": "0.45 eV"}}, "failed": {"a barrier's change between two contacts, against spectra": "an error in a change of 0.23 eV, against a bar of 0.40 and 0.20 for predicting no change, though it beat that against devices"}}, "limits": "This is an ideal, clean and static contact to an undoped sheet, unlike a metal that is evaporated straight onto one. The free sheet's edges are moved rigidly, which leaves out the contact's screening of the gap and the mixing of their states. Barriers read from transistors can be far lower. Only pure Fe, Co and Ni have spin, and no charge density wave is looked for, though a contact's free top layer can relax into one. The sheet can shift one thin slab's work function by up to about 0.3 eV.", "caution": "Some of these results are doubtful; see the notes after them.", "definitions": "The electron barrier is the sheet's conduction edge less the Fermi level, and the hole barrier the Fermi level less its valence edge. The spacing is between the two facing planes of atoms. The work of separation parts the two without letting either relax.", "free_sheet": {"structure": "buckled honeycomb", "lattice_A": [3.559, 3.559], "ionisation_energy_eV": 5.683, "electron_affinity_eV": 3.578}, "values": {"electron_barrier_eV": 0.77, "hole_barrier_eV": 1.335, "work_function_of_slab_underside_eV": 3.09, "vacuum_level_change_on_adding_sheet_eV": 1.176, "rigid_work_of_separation_J_per_m2": 1.915, "spacing_between_outer_planes_A": 2.416}, "cells": [{"contact_thickness": "6 planes", "contact_strains": [0.0319, -0.0171], "area_A2": 76.8, "weight": 0.5, "values": {"electron_barrier_eV": 0.775, "hole_barrier_eV": 1.329, "work_function_of_slab_underside_eV": 3.069, "vacuum_level_change_on_adding_sheet_eV": 1.204, "rigid_work_of_separation_J_per_m2": 1.898, "spacing_between_outer_planes_A": 2.418}, "largest_force_eV_per_A": 0.006, "structure_from_learned_potential": {"cell_A": [[0.0, 6.165, 0.0], [-12.458, -3.083, 0.0], [0.0, 0.0, 25.439]], "symbols": ["As", "As", "As", "As", "As", "As", "As", "As", "As", "As", "As", "As", "As", "As", "Ti", "Ti", "Ti", "Ti", "Ti", "Ti", "N", "N", "N", "N", "N", "N", "Ti", "Ti", "Ti", "Ti", "Ti", "Ti", "N", "N", "N", "N", "N", "N", "Ti", "Ti", "Ti", "Ti", "Ti", "Ti", "N", "N", "N", "N", "N", "N", "Ti", "Ti", "Ti", "Ti", "Ti", "Ti", "N", "N", "N", "N", "N", "N", "Ti", "Ti", "Ti", "Ti", "Ti", "Ti", "N", "N", "N", "N", "N", "N", "Ti", "Ti", "Ti", "Ti", "Ti", "Ti", "N", "N", "N", "N", "N", "N"], "positions_A": [[-15.774, 1.234, 16.627], [-13.865, 2.235, 17.92], [-12.048, 1.199, 16.69], [-10.194, 2.223, 18.047], [-13.355, 4.311, 16.642], [-11.836, 5.328, 18.249], [-8.337, 1.202, 16.771], [-6.482, 2.221, 18.03], [-9.99, 4.372, 16.892], [-8.351, 5.352, 18.439], [-4.618, 1.21, 16.666], [-2.817, 2.234, 17.917], [-6.732, 4.368, 16.88], [-4.868, 5.336, 18.2], [-0.011, 0.013, 14.276], [-4.153, 0.013, 14.272], [-8.303, 0.023, 14.274], [0.002, 3.099, 14.272], [-4.142, 3.095, 14.271], [-8.3, 3.063, 14.245], [-6.233, -0.011, 14.322], [-10.375, -0.01, 14.32], [-2.059, 3.079, 14.318], [-6.222, 3.073, 14.326], [-10.381, 3.075, 14.332], [-2.09, -0.004, 14.319], [-10.388, 1.545, 13.003], [-2.08, 4.631, 12.983], [-6.229, -1.54, 12.994], [-10.379, -1.54, 12.998], [-2.071, 1.549, 12.984], [-6.218, 1.543, 12.997], [-4.153, 4.625, 12.942], [-8.304, -1.542, 12.955], [0.002, 1.543, 12.945], [-4.148, 1.545, 12.944], [-8.304, 1.541, 12.943], [-0.002, 4.63, 12.946], [-8.305, 0.0, 11.442], [0.0, 3.082, 11.442], [-4.153, 3.082, 11.442], [-8.305, 3.082, 11.442], [0.0, 0.0, 11.442], [-4.153, 0.0, 11.442], [-2.076, 3.082, 11.413], [-6.229, 3.082, 11.413], [-10.382, 3.082, 11.413], [-2.076, 0.0, 11.413], [-6.229, 0.0, 11.413], [-10.382, 0.0, 11.413], [-6.229, -1.541, 9.922], [-10.382, -1.541, 9.922], [-2.076, 1.541, 9.922], [-6.229, 1.541, 9.922], [-10.382, 1.541, 9.922], [-2.076, 4.624, 9.922], [0.0, 1.541, 9.955], [-4.153, 1.541, 9.955], [-8.305, 1.541, 9.955], [0.0, 4.624, 9.955], [-4.153, 4.624, 9.955], [-8.305, -1.541, 9.955], [-4.153, 3.082, 8.378], [-8.305, 3.082, 8.378], [0.0, 0.0, 8.378], [-4.153, 0.0, 8.378], [-8.305, 0.0, 8.378], [0.0, 3.082, 8.378], [-10.382, 3.082, 8.425], [-2.076, 0.0, 8.425], [-6.229, 0.0, 8.425], [-10.382, 0.0, 8.425], [-2.076, 3.082, 8.425], [-6.229, 3.082, 8.425], [-2.076, 1.541, 7.163], [-6.229, 1.541, 7.163], [-10.382, 1.541, 7.163], [-2.076, 4.624, 7.163], [-6.229, -1.541, 7.163], [-10.382, -1.541, 7.163], [-8.305, 1.541, 7.0], [0.0, 4.624, 7.0], [-4.153, 4.624, 7.0], [-8.305, -1.541, 7.0], [0.0, 1.541, 7.0], [-4.153, 1.541, 7.0]]}, "structure_after_dft": {"cell_A": [[0.0, 6.165, 0.0], [-12.458, -3.083, 0.0], [0.0, 0.0, 25.439]], "symbols": ["As", "As", "As", "As", "As", "As", "As", "As", "As", "As", "As", "As", "As", "As", "Ti", "Ti", "Ti", "Ti", "Ti", "Ti", "N", "N", "N", "N", "N", "N", "Ti", "Ti", "Ti", "Ti", "Ti", "Ti", "N", "N", "N", "N", "N", "N", "Ti", "Ti", "Ti", "Ti", "Ti", "Ti", "N", "N", "N", "N", "N", "N", "Ti", "Ti", "Ti", "Ti", "Ti", "Ti", "N", "N", "N", "N", "N", "N", "Ti", "Ti", "Ti", "Ti", "Ti", "Ti", "N", "N", "N", "N", "N", "N", "Ti", "Ti", "Ti", "Ti", "Ti", "Ti", "N", "N", "N", "N", "N", "N"], "positions_A": [[-15.803, 1.425, 16.598], [-13.89, 2.357, 17.854], [-12.101, 1.211, 16.646], [-10.277, 2.2, 17.957], [-13.419, 4.436, 16.606], [-11.969, 5.467, 18.279], [-8.407, 1.636, 16.52], [-6.9, 2.613, 18.176], [-10.036, 4.473, 17.106], [-8.35, 4.67, 18.873], [-4.756, 1.351, 16.526], [-2.924, 2.335, 17.754], [-6.883, 4.696, 16.941], [-4.92, 5.62, 18.089], [-0.024, 0.013, 14.269], [-4.119, 0.025, 14.284], [-8.301, 0.051, 14.339], [-0.015, 3.096, 14.271], [-4.13, 3.076, 14.282], [-8.313, 3.056, 14.298], [-6.23, 0.002, 14.286], [-10.381, -0.001, 14.302], [-2.072, 3.086, 14.284], [-6.227, 3.091, 14.28], [-10.397, 3.092, 14.29], [-2.077, 0.003, 14.28], [-10.391, 1.553, 12.993], [-2.069, 4.633, 12.968], [-6.234, -1.53, 13.019], [-10.373, -1.526, 13.02], [-2.084, 1.556, 12.962], [-6.22, 1.551, 12.99], [-4.151, 4.613, 12.941], [-8.304, -1.52, 12.964], [-0.0, 1.537, 12.93], [-4.153, 1.543, 12.925], [-8.305, 1.537, 12.942], [0.001, 4.628, 12.93], [-8.305, 0.0, 11.465], [0.0, 3.082, 11.465], [-4.153, 3.082, 11.465], [-8.305, 3.082, 11.465], [0.0, 0.0, 11.465], [-4.153, 0.0, 11.465], [-2.076, 3.082, 11.402], [-6.229, 3.082, 11.402], [-10.382, 3.082, 11.402], [-2.076, 0.0, 11.402], [-6.229, 0.0, 11.402], [-10.382, 0.0, 11.402], [-6.229, -1.541, 9.909], [-10.382, -1.541, 9.909], [-2.076, 1.541, 9.909], [-6.229, 1.541, 9.909], [-10.382, 1.541, 9.909], [-2.076, 4.624, 9.909], [0.0, 1.541, 9.95], [-4.153, 1.541, 9.95], [-8.305, 1.541, 9.95], [0.0, 4.624, 9.95], [-4.153, 4.624, 9.95], [-8.305, -1.541, 9.95], [-4.153, 3.082, 8.35], [-8.305, 3.082, 8.35], [0.0, 0.0, 8.35], [-4.153, 0.0, 8.35], [-8.305, 0.0, 8.35], [0.0, 3.082, 8.35], [-10.382, 3.082, 8.429], [-2.076, 0.0, 8.429], [-6.229, 0.0, 8.429], [-10.382, 0.0, 8.429], [-2.076, 3.082, 8.429], [-6.229, 3.082, 8.429], [-2.076, 1.541, 7.149], [-6.229, 1.541, 7.149], [-10.382, 1.541, 7.149], [-2.076, 4.624, 7.149], [-6.229, -1.541, 7.149], [-10.382, -1.541, 7.149], [-8.305, 1.541, 6.998], [0.0, 4.624, 6.998], [-4.153, 4.624, 6.998], [-8.305, -1.541, 6.998], [0.0, 1.541, 6.998], [-4.153, 1.541, 6.998]]}}, {"contact_thickness": "7 planes", "contact_strains": [0.0319, -0.0171], "area_A2": 76.8, "weight": 0.5, "values": {"electron_barrier_eV": 0.764, "hole_barrier_eV": 1.341, "work_function_of_slab_underside_eV": 3.112, "vacuum_level_change_on_adding_sheet_eV": 1.148, "rigid_work_of_separation_J_per_m2": 1.931, "spacing_between_outer_planes_A": 2.415}, "largest_force_eV_per_A": 0.017, "structure_from_learned_potential": {"cell_A": [[0.0, 6.165, 0.0], [-12.458, -3.083, 0.0], [0.0, 0.0, 26.929]], "symbols": ["As", "As", "As", "As", "As", "As", "As", "As", "As", "As", "As", "As", "As", "As", "Ti", "Ti", "Ti", "Ti", "Ti", "Ti", "N", "N", "N", "N", "N", "N", "Ti", "Ti", "Ti", "Ti", "Ti", "Ti", "N", "N", "N", "N", "N", "N", "Ti", "Ti", "Ti", "Ti", "Ti", "Ti", "N", "N", "N", "N", "N", "N", "Ti", "Ti", "Ti", "Ti", "Ti", "Ti", "N", "N", "N", "N", "N", "N", "Ti", "Ti", "Ti", "Ti", "Ti", "Ti", "N", "N", "N", "N", "N", "N", "Ti", "Ti", "Ti", "Ti", "Ti", "Ti", "N", "N", "N", "N", "N", "N", "Ti", "Ti", "Ti", "Ti", "Ti", "Ti", "N", "N", "N", "N", "N", "N"], "positions_A": [[-15.776, 1.227, 18.114], [-13.867, 2.228, 19.407], [-12.049, 1.192, 18.179], [-10.195, 2.217, 19.535], [-13.355, 4.304, 18.13], [-11.838, 5.321, 19.738], [-8.338, 1.197, 18.26], [-6.482, 2.216, 19.518], [-9.99, 4.367, 18.382], [-8.353, 5.348, 19.929], [-4.618, 1.203, 18.154], [-2.817, 2.227, 19.404], [-6.736, 4.363, 18.369], [-4.87, 5.329, 19.688], [-0.011, 0.013, 15.764], [-4.152, 0.013, 15.759], [-8.302, 0.023, 15.763], [0.002, 3.099, 15.76], [-4.141, 3.095, 15.759], [-8.3, 3.064, 15.733], [-6.232, -0.011, 15.809], [-10.374, -0.009, 15.807], [-2.059, 3.079, 15.805], [-6.222, 3.073, 15.813], [-10.381, 3.076, 15.819], [-2.09, -0.004, 15.806], [-10.388, 1.546, 14.488], [-2.079, 4.631, 14.468], [-6.229, -1.54, 14.479], [-10.379, -1.54, 14.484], [-2.071, 1.549, 14.469], [-6.218, 1.544, 14.482], [-4.153, 4.625, 14.433], [-8.304, -1.542, 14.445], [0.003, 1.543, 14.436], [-4.148, 1.545, 14.434], [-8.304, 1.541, 14.434], [-0.002, 4.63, 14.437], [-8.305, 0.0, 12.932], [0.0, 3.082, 12.932], [-4.153, 3.082, 12.932], [-8.305, 3.082, 12.932], [0.0, 0.0, 12.932], [-4.153, 0.0, 12.932], [-2.076, 3.082, 12.898], [-6.229, 3.082, 12.898], [-10.382, 3.082, 12.898], [-2.076, 0.0, 12.898], [-6.229, 0.0, 12.898], [-10.382, 0.0, 12.898], [-6.229, -1.541, 11.426], [-10.382, -1.541, 11.426], [-2.076, 1.541, 11.426], [-6.229, 1.541, 11.426], [-10.382, 1.541, 11.426], [-2.076, 4.624, 11.426], [0.0, 1.541, 11.426], [-4.153, 1.541, 11.426], [-8.305, 1.541, 11.426], [0.0, 4.624, 11.426], [-4.153, 4.624, 11.426], [-8.305, -1.541, 11.426], [-4.153, 3.082, 9.923], [-8.305, 3.082, 9.923], [0.0, 0.0, 9.923], [-4.153, 0.0, 9.923], [-8.305, 0.0, 9.923], [0.0, 3.082, 9.923], [-10.382, 3.082, 9.957], [-2.076, 0.0, 9.957], [-6.229, 0.0, 9.957], [-10.382, 0.0, 9.957], [-2.076, 3.082, 9.957], [-6.229, 3.082, 9.957], [-2.076, 1.541, 8.379], [-6.229, 1.541, 8.379], [-10.382, 1.541, 8.379], [-2.076, 4.624, 8.379], [-6.229, -1.541, 8.379], [-10.382, -1.541, 8.379], [-8.305, 1.541, 8.424], [0.0, 4.624, 8.424], [-4.153, 4.624, 8.424], [-8.305, -1.541, 8.424], [0.0, 1.541, 8.424], [-4.153, 1.541, 8.424], [0.0, 0.0, 7.164], [-4.153, 0.0, 7.164], [-8.305, 0.0, 7.164], [0.0, 3.082, 7.164], [-4.153, 3.082, 7.164], [-8.305, 3.082, 7.164], [-6.229, 0.0, 7.0], [-10.382, 0.0, 7.0], [-2.076, 3.082, 7.0], [-6.229, 3.082, 7.0], [-10.382, 3.082, 7.0], [-2.076, 0.0, 7.0]]}, "structure_after_dft": {"cell_A": [[0.0, 6.165, 0.0], [-12.458, -3.083, 0.0], [0.0, 0.0, 26.929]], "symbols": ["As", "As", "As", "As", "As", "As", "As", "As", "As", "As", "As", "As", "As", "As", "Ti", "Ti", "Ti", "Ti", "Ti", "Ti", "N", "N", "N", "N", "N", "N", "Ti", "Ti", "Ti", "Ti", "Ti", "Ti", "N", "N", "N", "N", "N", "N", "Ti", "Ti", "Ti", "Ti", "Ti", "Ti", "N", "N", "N", "N", "N", "N", "Ti", "Ti", "Ti", "Ti", "Ti", "Ti", "N", "N", "N", "N", "N", "N", "Ti", "Ti", "Ti", "Ti", "Ti", "Ti", "N", "N", "N", "N", "N", "N", "Ti", "Ti", "Ti", "Ti", "Ti", "Ti", "N", "N", "N", "N", "N", "N", "Ti", "Ti", "Ti", "Ti", "Ti", "Ti", "N", "N", "N", "N", "N", "N"], "positions_A": [[-15.8, 1.425, 18.093], [-13.893, 2.368, 19.357], [-12.109, 1.229, 18.14], [-10.284, 2.211, 19.453], [-13.423, 4.443, 18.1], [-11.971, 5.47, 19.77], [-8.415, 1.644, 18.013], [-6.907, 2.628, 19.667], [-10.044, 4.478, 18.591], [-8.352, 4.682, 20.354], [-4.756, 1.37, 18.017], [-2.926, 2.339, 19.258], [-6.89, 4.706, 18.417], [-4.929, 5.628, 19.566], [-0.019, 0.011, 15.769], [-4.117, 0.02, 15.784], [-8.296, 0.046, 15.843], [-0.018, 3.093, 15.771], [-4.139, 3.076, 15.777], [-8.308, 3.056, 15.794], [-6.228, 0.003, 15.775], [-10.386, -0.001, 15.789], [-2.07, 3.085, 15.766], [-6.226, 3.09, 15.767], [-10.4, 3.091, 15.776], [-2.078, 0.002, 15.764], [-10.389, 1.549, 14.481], [-2.072, 4.631, 14.451], [-6.237, -1.531, 14.5], [-10.368, -1.527, 14.508], [-2.084, 1.554, 14.447], [-6.221, 1.546, 14.474], [-4.152, 4.614, 14.436], [-8.304, -1.521, 14.461], [0.0, 1.539, 14.428], [-4.154, 1.541, 14.427], [-8.304, 1.535, 14.443], [0.001, 4.626, 14.43], [-8.305, 0.0, 12.957], [0.0, 3.082, 12.957], [-4.153, 3.082, 12.957], [-8.305, 3.082, 12.957], [0.0, 0.0, 12.957], [-4.153, 0.0, 12.957], [-2.076, 3.082, 12.892], [-6.229, 3.082, 12.892], [-10.382, 3.082, 12.892], [-2.076, 0.0, 12.892], [-6.229, 0.0, 12.892], [-10.382, 0.0, 12.892], [-6.229, -1.541, 11.434], [-10.382, -1.541, 11.434], [-2.076, 1.541, 11.434], [-6.229, 1.541, 11.434], [-10.382, 1.541, 11.434], [-2.076, 4.624, 11.434], [0.0, 1.541, 11.427], [-4.153, 1.541, 11.427], [-8.305, 1.541, 11.427], [0.0, 4.624, 11.427], [-4.153, 4.624, 11.427], [-8.305, -1.541, 11.427], [-4.153, 3.082, 9.919], [-8.305, 3.082, 9.919], [0.0, 0.0, 9.919], [-4.153, 0.0, 9.919], [-8.305, 0.0, 9.919], [0.0, 3.082, 9.919], [-10.382, 3.082, 9.966], [-2.076, 0.0, 9.966], [-6.229, 0.0, 9.966], [-10.382, 0.0, 9.966], [-2.076, 3.082, 9.966], [-6.229, 3.082, 9.966], [-2.076, 1.541, 8.361], [-6.229, 1.541, 8.361], [-10.382, 1.541, 8.361], [-2.076, 4.624, 8.361], [-6.229, -1.541, 8.361], [-10.382, -1.541, 8.361], [-8.305, 1.541, 8.436], [0.0, 4.624, 8.436], [-4.153, 4.624, 8.436], [-8.305, -1.541, 8.436], [0.0, 1.541, 8.436], [-4.153, 1.541, 8.436], [0.0, 0.0, 7.16], [-4.153, 0.0, 7.16], [-8.305, 0.0, 7.16], [0.0, 3.082, 7.16], [-4.153, 3.082, 7.16], [-8.305, 3.082, 7.16], [-6.229, 0.0, 7.01], [-10.382, 0.0, 7.01], [-2.076, 3.082, 7.01], [-6.229, 3.082, 7.01], [-10.382, 3.082, 7.01], [-2.076, 0.0, 7.01]]}}], "notes_on_the_results": {"notes": ["in the first cell, the atoms of the sheet's lowest plane lie from 2.23 to 2.82 Å over the contact's top plane, and the barriers are means over places that differ by up to 0.63 eV", "in the second cell, the atoms of the sheet's lowest plane lie from 2.23 to 2.81 Å over the contact's top plane, and the barriers are means over places that differ by up to 0.62 eV", "a bond in the sheet has changed by over 10%, so the barriers only say where the free sheet's edges would lie"]}, "run_times": ["starting structure from the learned potential PET-MAD, 2 runs (86 to 98 atoms): 66 to 81 s each on 16 vCPUs (AMD EPYC).", "r²SCAN+rVV10 relaxation in our DFT code (86 atoms): 1,406 s on 16 vCPUs (AMD EPYC).", "r²SCAN+rVV10 single point in our DFT code, 2 runs (86 to 98 atoms): 122 to 159 s each on 60 vCPUs (AMD EPYC, Intel Xeon).", "r²SCAN+rVV10 single points on the whole and its two parts in our DFT code (86 atoms): 163 s on 16 vCPUs (AMD EPYC).", "r²SCAN+rVV10 relaxation in our DFT code (98 atoms): 1,215 s on 60 vCPUs (Intel Xeon).", "r²SCAN+rVV10 single points on the whole and its two parts in our DFT code (98 atoms): 96 s on 60 vCPUs (AMD EPYC)."]}